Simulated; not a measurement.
{"step": "SiI* → I* + Si*", "face": "Mo(110)", "about": "Part of a network of reactions for the thermal atomic layer deposition of Mo on itself. The slab was cut from the crystal at rev-vdW-DF2's lattice (a = 3.149 Å), and is 6.7 Å thick, with its lowest 50% of atoms held. In rev-vdW-DF2's tests of this slab with Cl, CO and an adatom, a finer k-mesh than the energies' moved an energy of adsorption by up to 0.03 eV (1.5%), a wider cell (where the site was the same) by 0.02 eV (0.8%), and more held layers by 0.02 eV (0.9%), where the percentages are of those energies' mean size. ", "method": "Plane-wave PAW DFT in our DFT code. rev-vdW-DF2 made the structures and vibrations, from starts that learned potentials proposed, and r²SCAN+rVV10, optB88-vdW and RPBE are single points on those structures. optB88-vdW is close kin to rev-vdW-DF2, so their agreement shows little, and RPBE has no dispersion, so it binds large fragments too weakly. A star marks what is adsorbed. Each fragment is alone in its cell on a clean face, where a film that grows is crowded and rough. Energies are electronic, with no zero-point energy unless they say so. The slab is Mo64, with its lowest 32 atoms held, in a cell of 1.12 nm² by 25 Å, with a dipole correction. Its k-mesh is 2×2 shifted for structures and 3×3 for energies, which are extrapolated from a Gaussian smearing of 0.2 eV. Each energy had a search for lower electronic states. rev-vdW-DF2's also tested for a magnet, and the other methods have spin only where it found one. Wavenumbers are with the slab held still, so by the reduced mass the stretch of a bond to one of its atoms is too low, by up to about half where that atom is much the lighter. Reactants and products are each at their lowest found, and apart, from runs that aren't among those timed here. Atoms count as bonded within 1.22 times the sum of their covalent radii plus 0.1 Å, and hollows of different stacking aren't told apart.", "search": "The learned potential PET-MAD began 18 scans and 40 guesses with the bonds half made, and refined the lowest, which it also tried at 24 other places. Another learned potential climbed from 32 copies of the lowest tops. DFT tried 2 of the lowest paths, and a lower one may exist. Moves between sites and conformers are taken to be faster than the step. One calculator jumped between all these structures, which is the likely cause of any warning on its trajectory's energy.", "known_errors": ["Against 15 barriers of small molecules on Ru, Rh, Ir and NiAl, derived from measurements (three are those of functionals that match molecular beams, one of them RPBE), the mean absolute error was 0.41 eV (46% of the mean size) in rev-vdW-DF2, 0.50 (55%) in r²SCAN+rVV10, 0.35 (39%) in optB88-vdW and 0.16 (18%) in RPBE. On average rev-vdW-DF2 put the 7 from the gas 0.56 eV (77%) too low, the 5 splittings on the surface 0.29 eV (31%) too low and the 3 recombinations 0.28 eV (22%) too high. In rev-vdW-DF2, 29 differences between them of over 0.2 eV (0.87 on average) were 58% off, and 86% had the right sign. So rev-vdW-DF2 missed our pass mark (0.2 eV and 25%, with differences under 50% off and 85% right in sign). RPBE met it. Trends between faces are barely tested. No measured case had a halogen, a precursor or a large ligand, or was on Mo or a silicide.", "A random 162 steps were searched again on PET-MAD alone, about three times as hard and from another seed. In rev-vdW-DF2 its top was over 0.1 eV lower (about 14% of a typical barrier) in 24, and that much higher in 11. Only 10 of the lower ones were converged saddles that lead to the products, and those were at most 0.5 eV lower.", "As a test of the program alone, VASP made r²SCAN+rVV10 single points on the same structures for 1099 steps of smaller fragments without spin. Its barriers differed from our DFT code's by a mean 0.004 eV (0.6% of their mean size), and by at most 0.03."], "outcome": "The top is a saddle that was converged on DFT's forces, with a negative curvature along its mode. DFT relaxations from its two sides gave the structures before and after it. Those could stop at 0.05 eV/Å, so either may be a shelf and no true minimum. The saddle's mode hardly changes the reacting Si–I distance, so it's mainly another motion, such as a turn, a slide or an approach to the slab.", "top_above_the_reactants_eV": {"rev-vdW-DF2": 0.13, "r²SCAN+rVV10": 0.15, "optB88-vdW": 0.14, "RPBE": 0.24, "range": "0.11 eV, 67% of their mean size (0.02 eV without RPBE)"}, "reaction_energy_eV": {"rev-vdW-DF2": -1.29, "r²SCAN+rVV10": -1.37, "optB88-vdW": -1.25, "RPBE": -0.91, "range": "0.46 eV, 38% of their mean size (0.12 eV without RPBE)", "signs": "agree"}, "rates": {"about": "By transition-state theory, at kT/h over the highest in free energy of the top and the two sides, with no tunnelling, diffusion or count of equivalent paths. Where two fragments meet, a constant is per site, and is to be multiplied by both coverages. The adsorbate's atoms vibrate harmonically on a rigid slab, with imaginary modes and those under 50 cm⁻¹ raised to that, which understates the entropy of what is loosely bound.", "°C": [200, 300, 400], "forward": {"rev-vdW-DF2_zero_point_change_to_the_top_eV": 0.0, "rev-vdW-DF2_prefactor_over_the_top_at_300_°C_per_s": "1.5e+12", "log10_rate_constant_per_s": {"rev-vdW-DF2": [10.8, 11.0, 11.2], "r²SCAN+rVV10": [10.6, 10.9, 11.1], "optB88-vdW": [10.8, 11.0, 11.2], "RPBE": [9.7, 10.1, 10.4], "range": [1.1, 0.9, 0.8], "range_without_RPBE": [0.2, 0.1, 0.1]}}, "backward": {"rev-vdW-DF2_zero_point_change_to_the_top_eV": 0.0, "rev-vdW-DF2_prefactor_over_the_top_at_300_°C_per_s": "2.3e+12", "log10_rate_constant_per_s": {"rev-vdW-DF2": [-2.9, -0.2, 1.7], "r²SCAN+rVV10": [-3.8, -1.0, 1.0], "optB88-vdW": [-2.4, 0.1, 2.0], "RPBE": [0.1, 2.2, 3.8], "range": [3.9, 3.2, 2.8], "range_without_RPBE": [1.4, 1.1, 1.0]}}}, "in_rev-vdW-DF2": {"apart": {"SiI*": "Si to 4 Mo", "I*": "I to 3 Mo", "Si*": "Si to 4 Mo"}, "along_the_path": {"before": {"eV_against_the_top_on_the_structures_mesh": -0.16, "parting_Si1–I2_Å": 2.47, "bonded": "Si to 4 Mo"}, "top": {"eV_against_the_top_on_the_structures_mesh": 0.0, "parting_Si1–I2_Å": 2.52, "bonded": "Si to 4 Mo"}, "after": {"eV_against_the_top_on_the_structures_mesh": -1.46, "parting_Si1–I2_Å": 4.29, "bonded": "Si to 4 Mo; I to 4 Mo"}}, "at_the_top": {"bonds_to_the_slab_Å": {"Si1–Mo(s)": [2.45, 2.45, 2.72, 2.82]}, "own_bonds_Å": {"Si1–I2": 2.52}, "bader_charge_e": -0.4, "bader_charges_e": {"Si1": 0.01, "I2": -0.41}, "work_function_eV": {"clean": 4.84, "with_it": 4.95}, "d_band_centre_of_the_bonded_atoms_when_clean_eV": -0.21, "largest_move_of_a_slab_atom_Å": 0.11, "wavenumbers_cm-1": "30i 22 75 213 243 393", "structure_Å": "Si1 0.00 0.00 1.77; I2 -1.35 0.90 3.70; Mo(s) -0.90 -1.40 -0.03; Mo(s) -1.75 1.24 0.09; Mo(s) 1.86 -1.32 0.11; Mo(s) 1.02 1.32 -0.03"}}, "run_times": ["a search for a fragment's poses with the learned potential PET-MAD (66 atoms): 95 s on 16 vCPUs (Intel Xeon).", "a search for a step's saddles with the learned potential PET-MAD (66 atoms): 402 s on 16 vCPUs (AMD EPYC).", "rev-vdW-DF2 search for a saddle and its ends in our DFT code, with the learned potential PET-MAD choosing the steps (66 atoms): 449 s on 16 vCPUs (AMD EPYC).", "rev-vdW-DF2 relaxation of a slab in our DFT code (64 atoms): 29 s on 16 vCPUs (AMD EPYC).", "rev-vdW-DF2 single point on a slab in our DFT code, with a search for lower electronic states, 3 runs (64 to 66 atoms): 20 to 404 s each on 16 vCPUs (AMD EPYC, Intel Xeon).", "r²SCAN+rVV10 single point on a slab in our DFT code, with a search for lower electronic states, 2 runs (64 to 66 atoms): 166 to 227 s each on 16 vCPUs (AMD EPYC, Intel Xeon).", "optB88-vdW single point on a slab in our DFT code, with a search for lower electronic states, 2 runs (64 to 66 atoms): 41 to 49 s each on 16 vCPUs (AMD EPYC).", "RPBE single point on a slab in our DFT code, with a search for lower electronic states, 2 runs (64 to 66 atoms): 45 to 129 s each on 16 vCPUs (AMD EPYC, Intel Xeon).", "searches for saddles and their ends with a learned potential, and not DFT (66 atoms): 13 s on one shared H100.", "rev-vdW-DF2 force constants of an adsorbate by finite differences in our DFT code (66 atoms): 231 s on 16 vCPUs (Intel Xeon)."]}